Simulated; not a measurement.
{"series": "on Ge(111), with one H on each top Ge atom: MCl₄ binds at Ge–H and loses Cl as HCl", "what_changes": "the central atom M", "about": "These values are gathered from the members' own records, and the series may have further members that aren't given here. A pair of members is compared in the methods that have both. The methods disagree on it if two put it in opposite orders, each by more than any stated margin, and it's otherwise too close to tell if one is within that margin. Signs are counted likewise. A percentage is null where the mean size is within the margin. Agreement between methods doesn't show that they're right.", "quantities": [{"quantity": "the barrier from the lowest earlier minimum on the surface to the saddle, in eV", "methods_and_checks": [{"for": ["Hf"], "about": "Plane-wave PAW DFT on slabs in the DFT code, with no zero-point terms. A learned potential proposed the structures, r²SCAN+rVV10 converged them, and any other method is a single point on those. This sort of step hasn't been checked against measurements. Where 17 of our saddles' energies from the gas were set against experiments, mostly for small molecules on silicon and metals, r²SCAN+rVV10 was off by 0.38 eV on average (70% of their mean size), and too low in 16. On the same structures the error was 0.30 eV (55%) in rev-vdW-DF2, 0.28 eV (51%) in RPBE. RPBE has no dispersion term, so can put a state that dispersion binds, as it does a large adsorbed molecule, far too high. The methods' agreement is therefore also counted without it."}, {"for": ["Ti"], "about": "Plane-wave PAW DFT on slabs in the DFT code, with no zero-point terms. A learned potential proposed the structures, r²SCAN+rVV10 converged them, and any other method is a single point on those. This sort of step hasn't been checked against measurements. Where 17 of our saddles' energies from the gas were set against experiments, mostly for small molecules on silicon and metals, r²SCAN+rVV10 was off by 0.38 eV on average (70% of their mean size), and too low in 16. On the same structures the error was 0.30 eV (55%) in rev-vdW-DF2, 0.28 eV (51%) in RPBE. RPBE has no dispersion term, so can put a state that dispersion binds, as it does a large adsorbed molecule, far too high. The methods' agreement is therefore also counted without it. A value “on a cluster” is a hybrid's on the slab, corrected to the named method on a cluster that is cut from it, and so isn't independent of that hybrid's."}], "members": [{"member": "Hf", "r²SCAN+rVV10": 1.76, "HSE06-D3(BJ)": 1.74, "rev-vdW-DF2": 1.68, "RPBE": 1.86, "ωB97M-V": 1.96}, {"member": "Ti", "r²SCAN+rVV10": 1.63, "HSE06-D3(BJ)": 1.57, "rev-vdW-DF2": 1.56, "RPBE": 2.02, "ωB97M-V on a cluster": 1.8}], "agreement": {"margin": 0.03, "all methods but RPBE and ωB97M-V on a cluster": {"on_each_member's_sign": {"agree": 2, "disagree": 0}, "on_each_pair's_order": {"agree": 1, "disagree": 0}}, "all methods": {"on_each_member's_sign": {"agree": 2, "disagree": 0}, "on_each_pair's_order": {"agree": 0, "disagree": 1}}, "HSE06-D3(BJ) against r²SCAN+rVV10": {"on_each_member's_sign": {"agree": 2, "disagree": 0}, "on_each_pair's_order": {"agree": 1, "disagree": 0}, "mean_difference": -0.04, "mean_absolute_difference_as_percent_of_the_mean_size": 2.4, "mean_absolute_difference_in_changes_between_members_as_percent_of_their_mean_size": 30.8}, "rev-vdW-DF2 against r²SCAN+rVV10": {"on_each_member's_sign": {"agree": 2, "disagree": 0}, "on_each_pair's_order": {"agree": 1, "disagree": 0}, "mean_difference": -0.075, "mean_absolute_difference_as_percent_of_the_mean_size": 4.4, "mean_absolute_difference_in_changes_between_members_as_percent_of_their_mean_size": 7.7}, "RPBE against r²SCAN+rVV10": {"on_each_member's_sign": {"agree": 2, "disagree": 0}, "on_each_pair's_order": {"agree": 0, "disagree": 1}, "mean_difference": 0.245, "mean_absolute_difference_as_percent_of_the_mean_size": 14.5, "mean_absolute_difference_in_changes_between_members_as_percent_of_their_mean_size": 223.1}}}, {"quantity": "the largest rise on the whole way from the reactants to the products, any desorption included, in eV", "methods_and_checks": [{"for": ["Hf"], "about": "Plane-wave PAW DFT on slabs in the DFT code, with no zero-point terms. A learned potential proposed the structures, r²SCAN+rVV10 converged them, and any other method is a single point on those. This sort of step hasn't been checked against measurements. Where 17 of our saddles' energies from the gas were set against experiments, mostly for small molecules on silicon and metals, r²SCAN+rVV10 was off by 0.38 eV on average (70% of their mean size), and too low in 16. On the same structures the error was 0.30 eV (55%) in rev-vdW-DF2, 0.28 eV (51%) in RPBE. RPBE has no dispersion term, so can put a state that dispersion binds, as it does a large adsorbed molecule, far too high. The methods' agreement is therefore also counted without it."}, {"for": ["Ti"], "about": "Plane-wave PAW DFT on slabs in the DFT code, with no zero-point terms. A learned potential proposed the structures, r²SCAN+rVV10 converged them, and any other method is a single point on those. This sort of step hasn't been checked against measurements. Where 17 of our saddles' energies from the gas were set against experiments, mostly for small molecules on silicon and metals, r²SCAN+rVV10 was off by 0.38 eV on average (70% of their mean size), and too low in 16. On the same structures the error was 0.30 eV (55%) in rev-vdW-DF2, 0.28 eV (51%) in RPBE. RPBE has no dispersion term, so can put a state that dispersion binds, as it does a large adsorbed molecule, far too high. The methods' agreement is therefore also counted without it. A value “on a cluster” is a hybrid's on the slab, corrected to the named method on a cluster that is cut from it, and so isn't independent of that hybrid's."}], "members": [{"member": "Hf", "r²SCAN+rVV10": 1.76, "HSE06-D3(BJ)": 1.74, "rev-vdW-DF2": 1.68, "RPBE": 2.25, "ωB97M-V": 1.96}, {"member": "Ti", "r²SCAN+rVV10": 1.63, "HSE06-D3(BJ)": 1.57, "rev-vdW-DF2": 1.56, "RPBE": 2.22, "ωB97M-V on a cluster": 1.8}], "agreement": {"margin": 0.03, "all methods but RPBE and ωB97M-V on a cluster": {"on_each_member's_sign": {"agree": 2, "disagree": 0}, "on_each_pair's_order": {"agree": 1, "disagree": 0}}, "all methods": {"on_each_member's_sign": {"agree": 2, "disagree": 0}, "on_each_pair's_order": {"agree": 0, "disagree": 0, "too_close_to_tell": 1}}, "HSE06-D3(BJ) against r²SCAN+rVV10": {"on_each_member's_sign": {"agree": 2, "disagree": 0}, "on_each_pair's_order": {"agree": 1, "disagree": 0}, "mean_difference": -0.04, "mean_absolute_difference_as_percent_of_the_mean_size": 2.4, "mean_absolute_difference_in_changes_between_members_as_percent_of_their_mean_size": 30.8}, "rev-vdW-DF2 against r²SCAN+rVV10": {"on_each_member's_sign": {"agree": 2, "disagree": 0}, "on_each_pair's_order": {"agree": 1, "disagree": 0}, "mean_difference": -0.075, "mean_absolute_difference_as_percent_of_the_mean_size": 4.4, "mean_absolute_difference_in_changes_between_members_as_percent_of_their_mean_size": 7.7}, "RPBE against r²SCAN+rVV10": {"on_each_member's_sign": {"agree": 2, "disagree": 0}, "on_each_pair's_order": {"agree": 0, "disagree": 0, "too_close_to_tell": 1}, "mean_difference": 0.54, "mean_absolute_difference_as_percent_of_the_mean_size": 31.9, "mean_absolute_difference_in_changes_between_members_as_percent_of_their_mean_size": 76.9}}}, {"quantity": "the saddle's energy from the gas, in eV", "methods_and_checks": [{"for": ["Hf"], "about": "Plane-wave PAW DFT on slabs in the DFT code, with no zero-point terms. A learned potential proposed the structures, r²SCAN+rVV10 converged them, and any other method is a single point on those. This sort of step hasn't been checked against measurements. Where 17 of our saddles' energies from the gas were set against experiments, mostly for small molecules on silicon and metals, r²SCAN+rVV10 was off by 0.38 eV on average (70% of their mean size), and too low in 16. On the same structures the error was 0.30 eV (55%) in rev-vdW-DF2, 0.28 eV (51%) in RPBE. RPBE has no dispersion term, so can put a state that dispersion binds, as it does a large adsorbed molecule, far too high. The methods' agreement is therefore also counted without it."}, {"for": ["Ti"], "about": "Plane-wave PAW DFT on slabs in the DFT code, with no zero-point terms. A learned potential proposed the structures, r²SCAN+rVV10 converged them, and any other method is a single point on those. This sort of step hasn't been checked against measurements. Where 17 of our saddles' energies from the gas were set against experiments, mostly for small molecules on silicon and metals, r²SCAN+rVV10 was off by 0.38 eV on average (70% of their mean size), and too low in 16. On the same structures the error was 0.30 eV (55%) in rev-vdW-DF2, 0.28 eV (51%) in RPBE. RPBE has no dispersion term, so can put a state that dispersion binds, as it does a large adsorbed molecule, far too high. The methods' agreement is therefore also counted without it. A value “on a cluster” is a hybrid's on the slab, corrected to the named method on a cluster that is cut from it, and so isn't independent of that hybrid's."}], "members": [{"member": "Hf", "r²SCAN+rVV10": 1.34, "HSE06-D3(BJ)": 1.08, "rev-vdW-DF2": 1.31, "RPBE": 2.25, "ωB97M-V": 1.47}, {"member": "Ti", "r²SCAN+rVV10": 1.32, "HSE06-D3(BJ)": 1.07, "rev-vdW-DF2": 1.27, "RPBE": 2.22, "ωB97M-V on a cluster": 1.36}], "agreement": {"margin": 0.03, "all methods but RPBE and ωB97M-V on a cluster": {"on_each_member's_sign": {"agree": 2, "disagree": 0}, "on_each_pair's_order": {"agree": 0, "disagree": 0, "too_close_to_tell": 1}}, "all methods": {"on_each_member's_sign": {"agree": 2, "disagree": 0}, "on_each_pair's_order": {"agree": 0, "disagree": 0, "too_close_to_tell": 1}}, "HSE06-D3(BJ) against r²SCAN+rVV10": {"on_each_member's_sign": {"agree": 2, "disagree": 0}, "on_each_pair's_order": {"agree": 0, "disagree": 0, "too_close_to_tell": 1}, "mean_difference": -0.255, "mean_absolute_difference_as_percent_of_the_mean_size": 19.2, "mean_absolute_difference_in_changes_between_members_as_percent_of_their_mean_size": null}, "rev-vdW-DF2 against r²SCAN+rVV10": {"on_each_member's_sign": {"agree": 2, "disagree": 0}, "on_each_pair's_order": {"agree": 0, "disagree": 0, "too_close_to_tell": 1}, "mean_difference": -0.04, "mean_absolute_difference_as_percent_of_the_mean_size": 3.0, "mean_absolute_difference_in_changes_between_members_as_percent_of_their_mean_size": null}, "RPBE against r²SCAN+rVV10": {"on_each_member's_sign": {"agree": 2, "disagree": 0}, "on_each_pair's_order": {"agree": 0, "disagree": 0, "too_close_to_tell": 1}, "mean_difference": 0.905, "mean_absolute_difference_as_percent_of_the_mean_size": 68.0, "mean_absolute_difference_in_changes_between_members_as_percent_of_their_mean_size": null}}}, {"quantity": "the adsorption energy, in eV", "methods_and_checks": [{"for": ["Hf"], "about": "Plane-wave PAW DFT on slabs in the DFT code, with no zero-point terms. A learned potential proposed the structures, r²SCAN+rVV10 converged them, and any other method is a single point on those. This sort of step hasn't been checked against measurements. Where 17 of our saddles' energies from the gas were set against experiments, mostly for small molecules on silicon and metals, r²SCAN+rVV10 was off by 0.38 eV on average (70% of their mean size), and too low in 16. On the same structures the error was 0.30 eV (55%) in rev-vdW-DF2, 0.28 eV (51%) in RPBE. RPBE has no dispersion term, so can put a state that dispersion binds, as it does a large adsorbed molecule, far too high. The methods' agreement is therefore also counted without it."}, {"for": ["Ti"], "about": "Plane-wave PAW DFT on slabs in the DFT code, with no zero-point terms. A learned potential proposed the structures, r²SCAN+rVV10 converged them, and any other method is a single point on those. This sort of step hasn't been checked against measurements. Where 17 of our saddles' energies from the gas were set against experiments, mostly for small molecules on silicon and metals, r²SCAN+rVV10 was off by 0.38 eV on average (70% of their mean size), and too low in 16. On the same structures the error was 0.30 eV (55%) in rev-vdW-DF2, 0.28 eV (51%) in RPBE. RPBE has no dispersion term, so can put a state that dispersion binds, as it does a large adsorbed molecule, far too high. The methods' agreement is therefore also counted without it. A value “on a cluster” is a hybrid's on the slab, corrected to the named method on a cluster that is cut from it, and so isn't independent of that hybrid's."}], "members": [{"member": "Hf", "r²SCAN+rVV10": -0.42, "HSE06-D3(BJ)": -0.66, "rev-vdW-DF2": -0.37, "RPBE": 0.39, "ωB97M-V": -0.48}, {"member": "Ti", "r²SCAN+rVV10": -0.3, "HSE06-D3(BJ)": -0.5, "rev-vdW-DF2": -0.29, "RPBE": 0.2, "ωB97M-V on a cluster": -0.44}], "agreement": {"margin": 0.03, "all methods but RPBE and ωB97M-V on a cluster": {"on_each_member's_sign": {"agree": 2, "disagree": 0}, "on_each_pair's_order": {"agree": 1, "disagree": 0}}, "all methods": {"on_each_member's_sign": {"agree": 0, "disagree": 2}, "on_each_pair's_order": {"agree": 0, "disagree": 1}}, "HSE06-D3(BJ) against r²SCAN+rVV10": {"on_each_member's_sign": {"agree": 2, "disagree": 0}, "on_each_pair's_order": {"agree": 1, "disagree": 0}, "mean_difference": -0.22, "mean_absolute_difference_as_percent_of_the_mean_size": 61.1, "mean_absolute_difference_in_changes_between_members_as_percent_of_their_mean_size": 33.3}, "rev-vdW-DF2 against r²SCAN+rVV10": {"on_each_member's_sign": {"agree": 2, "disagree": 0}, "on_each_pair's_order": {"agree": 1, "disagree": 0}, "mean_difference": 0.03, "mean_absolute_difference_as_percent_of_the_mean_size": 8.3, "mean_absolute_difference_in_changes_between_members_as_percent_of_their_mean_size": 33.3}, "RPBE against r²SCAN+rVV10": {"on_each_member's_sign": {"agree": 0, "disagree": 2}, "on_each_pair's_order": {"agree": 0, "disagree": 1}, "mean_difference": 0.655, "mean_absolute_difference_as_percent_of_the_mean_size": 181.9, "mean_absolute_difference_in_changes_between_members_as_percent_of_their_mean_size": 258.3}}}, {"quantity": "the reaction energy, in eV", "methods_and_checks": [{"for": ["Hf"], "about": "Plane-wave PAW DFT on slabs in the DFT code, with no zero-point terms. A learned potential proposed the structures, r²SCAN+rVV10 converged them, and any other method is a single point on those. This sort of step hasn't been checked against measurements. Where 17 of our saddles' energies from the gas were set against experiments, mostly for small molecules on silicon and metals, r²SCAN+rVV10 was off by 0.38 eV on average (70% of their mean size), and too low in 16. On the same structures the error was 0.30 eV (55%) in rev-vdW-DF2, 0.28 eV (51%) in RPBE. RPBE has no dispersion term, so can put a state that dispersion binds, as it does a large adsorbed molecule, far too high. The methods' agreement is therefore also counted without it."}, {"for": ["Ti"], "about": "Plane-wave PAW DFT on slabs in the DFT code, with no zero-point terms. A learned potential proposed the structures, r²SCAN+rVV10 converged them, and any other method is a single point on those. This sort of step hasn't been checked against measurements. Where 17 of our saddles' energies from the gas were set against experiments, mostly for small molecules on silicon and metals, r²SCAN+rVV10 was off by 0.38 eV on average (70% of their mean size), and too low in 16. On the same structures the error was 0.30 eV (55%) in rev-vdW-DF2, 0.28 eV (51%) in RPBE. RPBE has no dispersion term, so can put a state that dispersion binds, as it does a large adsorbed molecule, far too high. The methods' agreement is therefore also counted without it. A value “on a cluster” is a hybrid's on the slab, corrected to the named method on a cluster that is cut from it, and so isn't independent of that hybrid's."}], "members": [{"member": "Hf", "r²SCAN+rVV10": 1.22, "HSE06-D3(BJ)": 0.88, "rev-vdW-DF2": 1.14, "RPBE": 1.65, "ωB97M-V": 1.15}, {"member": "Ti", "r²SCAN+rVV10": 0.87, "HSE06-D3(BJ)": 0.51, "rev-vdW-DF2": 0.82, "RPBE": 1.36, "ωB97M-V on a cluster": 0.59}], "agreement": {"margin": 0.03, "all methods but RPBE and ωB97M-V on a cluster": {"on_each_member's_sign": {"agree": 2, "disagree": 0}, "on_each_pair's_order": {"agree": 1, "disagree": 0}}, "all methods": {"on_each_member's_sign": {"agree": 2, "disagree": 0}, "on_each_pair's_order": {"agree": 1, "disagree": 0}}, "HSE06-D3(BJ) against r²SCAN+rVV10": {"on_each_member's_sign": {"agree": 2, "disagree": 0}, "on_each_pair's_order": {"agree": 1, "disagree": 0}, "mean_difference": -0.35, "mean_absolute_difference_as_percent_of_the_mean_size": 33.5, "mean_absolute_difference_in_changes_between_members_as_percent_of_their_mean_size": 5.7}, "rev-vdW-DF2 against r²SCAN+rVV10": {"on_each_member's_sign": {"agree": 2, "disagree": 0}, "on_each_pair's_order": {"agree": 1, "disagree": 0}, "mean_difference": -0.065, "mean_absolute_difference_as_percent_of_the_mean_size": 6.2, "mean_absolute_difference_in_changes_between_members_as_percent_of_their_mean_size": 8.6}, "RPBE against r²SCAN+rVV10": {"on_each_member's_sign": {"agree": 2, "disagree": 0}, "on_each_pair's_order": {"agree": 1, "disagree": 0}, "mean_difference": 0.46, "mean_absolute_difference_as_percent_of_the_mean_size": 44.0, "mean_absolute_difference_in_changes_between_members_as_percent_of_their_mean_size": 17.1}}}]}